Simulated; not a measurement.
{"formula": "Nb2CuC", "space_group": "P6_3/mmc", "property": "orbital make-up of the electronic states", "method": {"name": "r²SCAN, with Löwdin's projections of the states", "program": "our DFT code", "known_error": "In our tests on 61 crystals, our DFT code and VASP agreed within 0.05 eV on a centre and 1 point on a share nine times in ten, but another choice of orbitals often changes a share by 10 to 60% of itself, and typically moves a centre by 0.1 eV, or by 0.3 for an early metal's d and 0.7 for a metal's p."}, "notes": ["Our DFT code projects the states on free atoms' orbitals, made orthogonal by Löwdin's method, and our own script averages over energy, so counts and shares are approximate.", "A shell's centre is the mean energy of the middle 80% of its filled states, over all its element's atoms, and its marks are the means around their 10% and 90% points. Its count includes its share of the bonds, so a formally empty shell has one too.", "Energies are from the Fermi level, and states are counted down to −12 eV, or −17 for Nb 4d and C 2p. A shell may have gaps between its marks, so its centre is a mean and needn't be a level. Weight in a distant band can pull a mark far out, and the centre too.", "Densities of states are of both spins, and are converged to about 5%, except beside narrow peaks and in dips. Those at the Fermi level are averaged over about 0.1 eV, so beside a steep edge they take in its tail.", "The rest of the states lies in shells that aren't named, such as most elements' outer s, or in no orbital, as between the atoms. Most metals' empty p shells aren't projected on, so their neighbours' counts and shares take in part of that weight."], "values": {"filled_shells": {"Nb 4d": {"electrons_per_atom": 4.1, "centre_eV": -2.96, "lower_mark_eV": -7.2, "upper_mark_eV": -0.5}, "Cu 3d": {"electrons_per_atom": 9.6, "centre_eV": -3.05, "lower_mark_eV": -3.7, "upper_mark_eV": -2.1}, "C 2p": {"electrons_per_atom": 3.2, "centre_eV": -4.56, "lower_mark_eV": -6.0, "upper_mark_eV": -2.7}}, "states_at_the_fermi_level_per_eV_per_atom": 0.64, "mean_states_per_eV_per_atom_in_ranges_from_the_fermi_level": {"−1.5 to 0 eV": 0.64, "−0.3 to 0 eV": 0.69, "0 to 0.3 eV": 0.66, "0 to 1.5 eV": 0.52}, "shares_at_the_fermi_level_percent": {"Nb 4d": 71, "Cu 3d": 10, "C 2p": 5, "the rest": 15}, "states_at_the_fermi_level_per_eV_per_atom_of_its_element": {"Nb 4d": 0.92, "Cu 3d": 0.24, "C 2p": 0.12}}, "structure": {"cell": {"a": 3.132, "c": 13.15}, "sites": [["Nb", "4f", "1/3", "2/3", 0.5923], ["Cu", "2c", "1/3", "2/3", 0.25], ["C", "2a", 0, 0, 0]], "relaxed_in": "r²SCAN", "starting_structure": "a calculated one from the Open Quantum Materials Database"}, "ground_state": {"method": "r²SCAN", "program": "our DFT code", "energy_above_hull_meV_per_atom": 200, "magnetic_order": "none"}, "notes_on_the_results": {"notes": ["Within 1.5 eV of the Fermi level the density of states, per eV and atom and averaged over about 0.1 eV, is highest (0.84) at +1.25 eV. Within 1.5 eV of the Fermi level it is lowest (0.25) at +0.70 eV."]}, "run_times": {"this_property": ["Our DFT code, r²SCAN single point with density of states (8 atoms, 507 k-points, 2,880-point k-mesh for the density of states): 26 s on 4 vCPUs (AMD EPYC)."]}}